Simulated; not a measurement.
{"formula": "NbNi9As2", "space_group": "P4/mmm", "property": "magnetic moments under pressure", "method": {"name": "r²SCAN, from cells of slightly less and more volume with the shape and atoms relaxed, at 0 K", "program": "dft", "known_error": "In our tests of r²SCAN on three strongly magnetic metals, the net moment's fall with pressure was within 12% of the measured one in two of them, but three times too small in YFe₂, and in 29 crystals whose d ln m/d ln V was 1 or more, another meta-GGA found no magnetic order in half, and typically differed by a factor of two in the rest."}, "caution": "The crystal's structure or ground state is in some doubt; see the notes after the results.", "structure": {"cell": {"a": 3.578, "c": 10.825}, "sites": [["Nb", "1a", 0, 0, 0], ["Ni", "1c", 0.5, 0.5, 0], ["Ni", "2e", 0, 0.5, 0.5], ["Ni", "2h", 0.5, 0.5, 0.3347], ["Ni", "4i", 0, 0.5, 0.1681], ["As", "2g", 0, 0, 0.3377]], "relaxed_in": "r²SCAN", "starting_structure": "a calculated one from the Alexandria database"}, "values": {"log_moment_slope_with_log_volume": 2.02, "hydrostatic_bulk_modulus_GPa": 202}, "ground_state": {"method": "r²SCAN", "program": "dft", "energy_above_hull_meV_per_atom": 65, "magnetic_order": "ferromagnetic", "kind_of_order_is_decided_in_this_method": false}, "notes_on_the_results": {"notes": ["With 2% less and more volume (steps of 0.02 in ln V), and the shape and atoms relaxed, in the same magnetic order, the pressure changes by +4.25 and −3.84 GPa, which is a bulk modulus of 202 GPa. Each 1% of volume changes a by 0.32% and c by 0.37%.", "The integral of the spin density's size, which is 0.19 μB per atom, changes by −4.02% when squeezed and by +4.07% when stretched, so d ln m/d ln V is 2.02. The net moment changes by −0.070 and +0.070 μB per formula unit.", "The remaining notes are on the crystal's structure and ground state.", "The magnetic order is undecided, since the lowest states are too close to rank with confidence. DFT often gives a metal weak moments that the real one lacks, so this one's may not be real."]}, "run_times": {"this_property": ["r²SCAN relaxation in a fixed cell, 7 runs (12 atoms, 588 k-points, spin-polarised): from 25 s (1 step) to 54 s (3 steps) on 16 vCPUs (Intel Xeon), summing to 4.5 min."]}}